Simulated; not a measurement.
{"formula": "CsHgCl3", "space_group": "Pm-3m", "property": "electric field gradients and quadrupole couplings", "method": {"name": "r²SCAN+rVV10", "program": "dft", "known_error": "In our tests on 74 crystals, 83 quadrupole couplings of various elements lay typically 10% from the measured ones, and within 25% four times in five, though small ones can be far off."}, "notes": ["The gradients are for atoms at rest. Vzz is the tensor's principal value of largest size. A coupling is the size of eQVzz/h, for the isotope's tabulated quadrupole moment Q (Stone, IAEA, INDC(NDS)-0833, 2021).", "Spin–orbit coupling is left out, which can move the gradients at and beside Hg. In our tests it moved some heavy elements' by next to nothing, and Bi's in Bi₂Se₃ by over half.", "The remaining notes are on the crystal's structure and ground state.", "A real form can lie above another if it is made at high pressure or temperature. DFT can also misrank two forms, as r²SCAN puts rutile above anatase, and hcp Co above bcc."], "caution": "The crystal's structure or ground state is in some doubt; see the notes after the results.", "structure": {"cell": {"a": 5.281}, "sites": [["Cs", "1a", 0, 0, 0], ["Hg", "1b", 0.5, 0.5, 0.5], ["Cl", "3c", 0, 0.5, 0.5]], "relaxed_in": "r²SCAN+rVV10", "starting_structure": "a calculated one from the Materials Project"}, "values": {"sites": {"Cs": {"Vzz_1e21_V_per_m2": 0.0}, "Hg": {"Vzz_1e21_V_per_m2": 0.0}, "Cl": {"Vzz_1e21_V_per_m2": 16.7, "asymmetry": 0.0, "Vzz_axis": "along ⟨100⟩ (towards a neighbouring Hg)", "isotope": "35Cl", "quadrupole_coupling_size_MHz": 32.9, "highest_NQR_line_MHz": 16.5}}}, "ground_state": {"method": "r²SCAN+rVV10", "program": "dft", "energy_above_hull_meV_per_atom": 7, "magnetic_order": "none"}, "notes_on_the_results": {"notes": ["Among the atoms of Cl, Vzz lies along 3 different directions.", "By Löwdin's projections, Cl's p orbital along the axis of Vzz holds 1.73 electrons, and the two across it 1.91 each on average. These counts move charge from anions to cations, so they compare only between sites with like neighbours, and to about 0.03 electron. In our tests an imbalance of under 0.2 electron followed the gradient poorly.", "The remaining notes are on the crystal's structure and ground state.", "The crystal lies 7 meV per atom above another structure of this formula, one from the Materials Project in space group P3_2.", "The ground state's bands, in r²SCAN+rVV10, touch or overlap only slightly, and that functional can close a real gap."]}, "run_times": {"this_property": ["r²SCAN+rVV10 single point with electric field gradients, 2 runs (5 atoms): 6 s (1,372 k-points) and 13 s (2,916 k-points) on 4 vCPUs (AMD EPYC).", "r²SCAN+rVV10 single point (5 atoms, 686 k-points): 6 s on 4 vCPUs (AMD EPYC).", "Together these used 1.7 vCPU-minutes."]}}